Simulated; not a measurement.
{"formula": "Mg7IrPt2", "space_group": "P3m1", "property": "optical response and colour of a metal", "method": {"name": "r²SCAN", "program": "dft", "known_error": "In our tests on 21 metals, its reflectance near 633 nm missed the measured one by 4 percentage points in the median, but by 19 to 28 in copper, TiN and AuAl₂, and in an earlier test by 38 in VN."}, "notes": ["The spectrum is that of independent particles, without local fields or spin–orbit coupling. The free electrons' damping isn't calculated, but taken as 0.1 eV. The transitions between bands are smeared by 0.1 eV, and their lifetimes, which would smooth peaks and dips, are left out.", "A reflectance is a flat surface's at normal incidence, and the colour is that of its mirror reflection in daylight. They and ε are means over polarisations. The film is free-standing and has that mean ε, and the sunlight is AM1.5G. The sphere is far smaller than the wavelength, and a value for a range is a mean over photon energy.", "The lowest plasmon is taken as the first energy at which ε₁ rises through zero with an ε₂ under 2, or under 5 if that zero is sharp. The strongest peak of energy loss can lie far higher."], "structure": {"cell": {"a": 4.497, "c": 10.764}, "sites": [["Mg", "1a", 0, 0, 0], ["Mg", "1a", 0, 0, 0.2557], ["Mg", "1a", 0, 0, 0.5215], ["Mg", "1b", "1/3", "2/3", 0.3699], ["Mg", "1b", "1/3", "2/3", 0.8507], ["Mg", "1c", "2/3", "1/3", 0.1414], ["Mg", "1c", "2/3", "1/3", 0.6771], ["Ir", "1b", "1/3", "2/3", 0.1114], ["Pt", "1a", 0, 0, 0.7603], ["Pt", "1c", "2/3", "1/3", 0.4145]], "relaxed_in": "r²SCAN", "starting_structure": "a calculated one from the Alexandria database"}, "values": {"unscreened_plasma_energy_of_free_electrons_eV": 5.05, "least_unscreened_plasma_energy_over_polarisations_eV": 4.34, "polarisation_of_plasmon_and_onset": "across c", "lowest_plasmon_eV": 6.79, "interband_onset_eV": null, "reflectance_percent": {"450 nm": 62, "550 nm": 67, "633 nm": 68, "650 nm": 68}, "permittivity_at_633_nm": {"ε1": -12, "ε2": 18}, "interband_ε2": {"0.5 eV": 68, "0.75 eV": 28, "1 eV": 28, "1.25 eV": 34, "1.5 eV": 28, "2 eV": 17, "3 eV": 7.8, "5 eV": 2.6}, "plasmonic_quality_−ε1/ε2_at_633_nm": 0.69, "colour_CIELAB": {"L*": 85, "a*": -1, "b*": 3, "C*": 4}, "sunlight_absorbed_by_an_opaque_piece_percent": 32, "daylight_through_a_10_nm_film_percent": 26, "width_of_hyperbolic_range_eV": 0.0, "absorption_of_a_small_sphere_in_water_um2_per_um3": {"400 to 700 nm": 20, "700 to 1350 nm": 4.5}, "mean_interband_ε2_from_800_to_2500_nm": 33}, "ground_state": {"method": "r²SCAN", "program": "dft", "energy_above_hull_meV_per_atom": 61, "magnetic_order": "none"}, "notes_on_the_results": {"notes": ["The free electrons' plasma energy is 5.05 eV (5.4 across c and 4.3 along c). The plasmon is given for light polarised across c, where the crystal conducts best. With the transitions between bands, the lowest plasmon lies at 6.79 eV, where that polarisation's ε₁ rises through zero and ε₂, with the free electrons' part, is 2.0. By axis, the lowest plasmons are: 6.79 eV across c and 6.53 eV along c.", "Up to 8 eV, the mean ε₂ of the transitions between bands has a local peak of 34 at 1.2 eV. For light polarised across c, the ε₂ of the transitions between bands is already over 1 at 0.3 eV, the lowest energy that is looked at, so no onset is given. A clear window, in which it stays under 1 just above the plasmon, is looked for only where the plasmon lies under 5 eV.", "At 633 nm, depending on the polarisation, it reflects 69% across c and 65% along c, a contrast of 4 points.", "Between 0.5 and 5 eV, a small sphere of it in water absorbs with its most prominent peak at 4.99 eV, where its cross-section for each volume is 192 μm² per μm³ and ε is −3.2 + 2.5i for the polarisation that absorbs most. The sphere's plasmon needs ε₁ near −3.5 and a small ε₂.", "From 6.54 eV to 6.78 eV, ε₁ is negative for one polarisation and positive for another. But to count as hyperbolic it has to be larger in size than ε₂ in both, and no such range is 0.05 eV wide. Within that stretch it comes nearest at 6.66 eV, where ε is −0.16 + 2.0i across c and 0.14 + 1.7i along c."]}, "run_times": {"this_property": ["r²SCAN single point with independent-particle optics (10 atoms, 400 k-points, 134 bands, k·p interpolation between the k-points): 1.8 min on 4 vCPUs (AMD EPYC)."]}}